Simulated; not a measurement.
{"subject": "Diffusion of one Ti adatom at a close-packed step of Al(100)", "series": ["Adatoms at a close-packed step of Al(100), in which the adatom changes", "Ti adatoms at a close-packed step of metals' fcc (100) faces, in which the substrate's metal changes"], "substrate": "The cell has Al₈₀ and one adatom, in 11.28 × 12.93 Å at 84°, and is 23.8 Å high. It was cut from the fcc crystal (a = 3.990 Å in r²SCAN+rVV10), with close-packed rows along x, and its lowest 40 atoms are held. The slab is the vicinal (9 1 1) face, whose straight steps have no kinks and lie only four or five rows apart. The clean slab was relaxed in each semilocal method, also from one random shake, which found nothing lower by over 0.02 eV. No other reconstruction was tried, whatever the real face does.", "method": {"r²SCAN+rVV10": "Plane-wave PAW in the DFT code, with a cutoff of 450 eV (the middle of a smooth one), 3 × 3 k-points centred on Γ, Gaussian smearing of 0.15 eV extrapolated to zero, and a dipole correction. Spin is collinear, with a free moment. Each site and saddle is converged to 0.03 eV/Å on DFT's own forces, and each saddle's DFT curvature along its path is negative or nearly zero, unless a doubt says otherwise. Forces had an SCF tolerance of 1e-6 eV an atom, which is looser than the default. Each energy had the default, and the program's search for lower electronic states.", "PBEsol": "Converged in the same way at its own lattice constant (+0.6%), with a cutoff of 420 eV. Its points began at r²SCAN+rVV10's, and it had no search of its own for other sites or paths.", "RPBE": "Converged in the same way at its own lattice constant (+1.9%), with a cutoff of 420 eV. Its points began at r²SCAN+rVV10's, and it had no search of its own for other sites or paths.", "search": "The learned potential PET-MAD-S v1.6.0 and then PET-OMat-S v1.0.0, corrected to this case's 39 r²SCAN+rVV10 points, proposed the structures. From 20 unlike places it found 4 sites and traced 8 paths between sites, and 1 exchange with one surface atom, of which DFT followed the lowest if it came within about 0.6 eV of the hops. Every energy here is DFT's, but which sites a saddle joins, and the stability of each point in other directions, rest on that corrected potential.", "left_out": "The energies have no zero-point or thermal part, and no spin–orbit coupling. The cell is neutral, and the surface has no defects but those named."}, "known_errors": ["Against 5 measured barriers along steps, r²SCAN+rVV10's median error is 35% (0.27 eV), and against 10 measured Ehrlich–Schwoebel barriers it is 0.15 eV (120% of their mean size), with 0.68 eV the worst. PBEsol's are 39% and 136%, and RPBE's 30% and 98%. Always guessing the median measured value would err by 18% and 0.05 eV (44%), so both miss our marks. It was noticed afterwards that one measured descent probably counts from a trap at the step's brink. Counted so, r²SCAN+rVV10's median error falls to 0.10 eV (85%), which still misses. Real steps have kinks, at which descent can be easier. On flat faces, mostly of metals, r²SCAN+rVV10's barriers have a median error of 26% against 87 measurements, which misses our mark of 20%.", "Against 26 measured adsorption energies of metal atoms, nearly all on metals, r²SCAN+rVV10's median error is 26% (0.53 eV; always guessing the measured median gives 15%), and it binds too strongly in 21. That misses our mark of 10%.", "A harder search from other starts, begun on another potential, was made for 7 random cases of this sort (1 slower one had not ended, and may do worse). It changed none of 27 barriers by over 0.03 eV, and 1 more had a value in only one of the searches. Rearranged structures are only met by chance, and it met one over 0.1 eV below the usual search's lowest in none of those cases.", "In 4 random cases at steps, one more layer with a finer k-mesh and more vacuum changed barriers by a mean of 0.02 eV (4% of their mean size) and at most 0.05 eV, and adsorption energies by a mean of 0.01 eV (1% or less of their mean size) and at most 0.01 eV. It changed one case's Ehrlich–Schwoebel barriers by more, from +0.09 to -0.06 eV by a hop, and from -0.07 to -0.16 by exchange. Wider terraces weren't tried. "], "meanings": "An adsorption energy is from the clean slab and the free atom, and is negative where the atom binds. The terrace's hop runs along the step, between the first and second rows behind the edge's own. A barrier for descending counts from the lowest site at the brink, or from the terrace's if the brink has none. An Ehrlich–Schwoebel barrier is the descent's saddle less that of the terrace's hop. In an exchange the adatom takes the place of an atom of the edge, and pushes it out to the step's foot. Exchange on the terrace and along the foot isn't covered, though on some (100) faces it is the terrace's easier move.", "doubts": ["Some of these results are doubtful; see the notes after them."], "energies_eV": {"barrier for hopping along the step's foot": {"r²SCAN+rVV10": 0.261, "PBEsol": 0.234, "RPBE": 0.223}, "barrier for descending by a hop": {"r²SCAN+rVV10": 1.344, "PBEsol": 1.496, "RPBE": 1.322}, "barrier for descending by exchange": {"r²SCAN+rVV10": 0.318, "PBEsol": 0.07, "RPBE": 0.101}, "energy at the step's foot, from the terrace": {"r²SCAN+rVV10": -0.562, "PBEsol": -0.621, "RPBE": -0.516}, "adsorption energy at the step's foot": {"r²SCAN+rVV10": -3.947, "PBEsol": -4.696, "RPBE": -3.867}}, "not_found": ["The barrier for hopping on the terrace isn't given in r²SCAN+rVV10, PBEsol and RPBE, as r²SCAN+rVV10's lowest route runs below the site from which it starts, by 0.27 eV on the corrected potential, so the atom may be trapped on the way. That route's top lies 0.46, 0.12 and 0.16 eV above the site.", "Nor is any Ehrlich–Schwoebel barrier given in r²SCAN+rVV10, PBEsol and RPBE, as those count from the terrace's saddle.", "The adsorption energy in the rearranged structure isn't given in r²SCAN+rVV10, as a structure that it uses has a whole endless row of the surface slid along, which only so small a cell allows."], "agreement_between_methods": ["The barrier for hopping along the step's foot spans 0.038 eV among these 3 methods, or 16% of their mean size.", "The adsorption energy at the step's foot spans 0.829 eV among these 3 methods, or 20% of their mean size.", "Of descent by a hop and descent by exchange, descent by exchange is lower in r²SCAN+rVV10, PBEsol and RPBE.", "They agree on the sign of each energy that more than one of them gives."], "sites_and_saddles_in_r²SCAN+rVV10": {"terrace site": {"nearest_neighbours_A": "4 Al at 2.71", "distance_beyond_the_edge's_row_A": -4.13, "height_over_the_edge's_row_A": 1.8, "most_displaced_atom_of_the_slab": "Al, by 0.07 Å", "adatom's_Hirshfeld_moment_muB": 1.96, "cell's_moment_muB": 2.36, "change_in_the_work_function_eV": -0.64, "atoms_around_the_adatom_A": "Ti 0.00 0.00 0.00; Al 1.44 1.70 -1.54; Al 1.44 -1.15 -1.99; Al -1.45 1.69 -1.54; Al -1.46 -1.14 -1.98; Al -0.01 0.59 -3.74"}, "saddle on the terrace, whose barrier isn't given": {"energy_over_the_terrace_site_eV": 0.463, "nearest_neighbours_A": "1 Al at 2.55, 1 Al at 2.58, 1 Al at 2.60, 1 Al at 2.68, 1 Al at 2.90", "distance_beyond_the_edge's_row_A": -4.3, "height_over_the_edge's_row_A": 1.04, "most_displaced_atom_of_the_slab": "Al, by 0.88 Å", "adatom's_Hirshfeld_moment_muB": 1.11, "cell's_moment_muB": 1.38, "change_in_the_work_function_eV": -0.33, "adatom's_rough_share_of_the_motion_along_the_path": 0.38, "atoms_around_the_adatom_A": "Ti 0.00 0.00 0.00; Al 1.11 2.20 -0.66; Al 1.50 -1.78 -1.12; Al -2.01 -1.12 -1.21; Al -1.87 1.79 -0.70; Al -0.40 0.64 -2.80; Al 2.33 0.61 -2.83; Al -0.38 -2.15 -3.35"}, "site at the brink": {"energy_over_the_terrace_site_eV": -0.097, "nearest_neighbours_A": "2 Al at 2.69, 2 Al at 2.70", "distance_beyond_the_edge's_row_A": -1.31, "height_over_the_edge's_row_A": 1.76, "most_displaced_atom_of_the_slab": "Al, by 0.10 Å", "adatom's_Hirshfeld_moment_muB": 1.93, "cell's_moment_muB": 2.2, "change_in_the_work_function_eV": -0.71, "atoms_around_the_adatom_A": "Ti 0.00 0.00 0.00; Al 1.46 1.65 -1.55; Al -1.46 1.66 -1.55; Al 1.45 -1.17 -1.95; Al -1.46 -1.17 -1.95; Al 0.00 0.57 -3.71"}, "saddle of the descent by a hop": {"energy_over_the_terrace_site_eV": 1.247, "nearest_neighbours_A": "2 Al at 2.67", "distance_beyond_the_edge's_row_A": 0.8, "height_over_the_edge's_row_A": 1.95, "most_displaced_atom_of_the_slab": "Al, by 0.17 Å", "adatom's_Hirshfeld_moment_muB": 2.49, "cell's_moment_muB": 2.73, "change_in_the_work_function_eV": -0.88, "adatom's_rough_share_of_the_motion_along_the_path": 0.92, "atoms_around_the_adatom_A": "Ti 0.00 0.00 0.00; Al -1.56 -0.46 -2.11; Al 1.56 -0.47 -2.11; Al 0.00 1.34 -3.60; Al 1.40 -3.21 -2.44; Al -1.40 -3.21 -2.44"}, "saddle of the descent by exchange": {"energy_over_the_terrace_site_eV": 0.221, "nearest_neighbours_A": "1 Al at 2.56, 1 Al at 2.58, 1 Al at 2.64, 1 Al at 2.68, 1 Al at 2.92", "distance_beyond_the_edge's_row_A": -1.22, "height_over_the_edge's_row_A": 1.09, "most_displaced_atom_of_the_slab": "Al, by 0.83 Å", "adatom's_Hirshfeld_moment_muB": 1.39, "cell's_moment_muB": 1.72, "change_in_the_work_function_eV": -0.36, "adatom's_rough_share_of_the_motion_along_the_path": 0.43, "atoms_around_the_adatom_A": "Ti 0.00 0.00 0.00; Al -1.13 2.17 -0.76; Al -1.21 -1.87 -1.30; Al 2.00 1.49 -0.86; Al 1.93 -1.40 -1.23; Al 0.42 0.34 -2.87; Al -2.30 0.38 -2.92; Al -3.78 1.49 -0.87; Al 0.49 3.21 -2.61"}, "site at the step's foot": {"energy_over_the_terrace_site_eV": -0.562, "nearest_neighbours_A": "1 Al at 2.68, 1 Al at 2.69, 1 Al at 2.76, 2 Al at 2.78", "distance_beyond_the_edge's_row_A": 2.79, "height_over_the_edge's_row_A": -0.08, "most_displaced_atom_of_the_slab": "Al, by 0.11 Å", "adatom's_Hirshfeld_moment_muB": 1.83, "cell's_moment_muB": 2.35, "change_in_the_work_function_eV": -0.33, "atoms_around_the_adatom_A": "Ti 0.00 0.00 0.00; Al -1.43 -0.97 -2.05; Al 1.46 -0.97 -2.04; Al 0.02 -2.74 -0.35; Al -1.40 1.82 -1.55; Al 1.44 1.82 -1.54; Al 0.02 0.77 -3.83; Al -2.82 -2.71 -0.35; Al 2.86 -2.71 -0.35"}, "saddle along the step's foot": {"energy_over_the_terrace_site_eV": -0.301, "nearest_neighbours_A": "1 Al at 2.53, 2 Al at 2.76, 1 Al at 2.78", "distance_beyond_the_edge's_row_A": 2.44, "height_over_the_edge's_row_A": 0.08, "most_displaced_atom_of_the_slab": "Al, by 0.39 Å", "adatom's_Hirshfeld_moment_muB": 1.77, "cell's_moment_muB": 2.06, "change_in_the_work_function_eV": -0.33, "adatom's_rough_share_of_the_motion_along_the_path": 0.72, "atoms_around_the_adatom_A": "Ti 0.00 0.00 0.00; Al 0.01 -0.66 -2.44; Al -1.40 -2.34 -0.43; Al 1.41 -2.33 -0.43; Al 0.02 2.18 -1.73; Al -2.76 -0.51 -1.97; Al 2.77 -0.51 -1.97; Al -2.79 2.23 -1.68; Al 2.83 2.24 -1.68"}, "rearranged structure": {"energy_over_the_terrace_site_eV": -1.547, "nearest_neighbours_A": "1 Al at 2.73, 1 Al at 2.76, 1 Al at 2.77, 1 Al at 2.81, 2 Al at 2.82, 1 Al at 2.83, 1 Al at 2.84", "distance_beyond_the_edge's_row_A": 0.02, "height_over_the_edge's_row_A": -0.03, "most_displaced_atom_of_the_slab": "Al, by 2.85 Å, with its neighbours 2 Al at 2.70, 1 Ti at 2.73, 1 Al at 2.79, 1 Al at 2.80 Å", "adatom's_Hirshfeld_moment_muB": 0.33, "cell's_moment_muB": 0.33, "change_in_the_work_function_eV": -0.05, "atoms_around_the_adatom_A": "Ti 0.00 0.00 0.00; Al -0.01 2.70 0.38; Al 1.38 -1.01 -2.17; Al -1.40 -1.02 -2.16; Al -0.01 -2.79 -0.39; Al -1.44 1.73 -1.69; Al 1.42 1.74 -1.70; Al 2.83 0.09 0.02; Al -2.84 0.06 0.02; Al 2.79 -2.68 -0.37; Al -2.81 -2.71 -0.37; Al -0.01 0.75 -3.93"}}, "clean_surface": {"work_function_eV": {"r²SCAN+rVV10": 4.39, "PBEsol": 4.31, "RPBE": 4.2}}, "free_atom": {"moment_muB": {"r²SCAN+rVV10": 4.0, "PBEsol": 4.0, "RPBE": 3.7}, "note": "Each is that method's lowest state, while the real atom has 2 unpaired electrons (by ASE's table)."}, "notes_on_the_results": {"doubts": ["The search met a structure in which the atom has gone beneath the surface, or displaced or reacted with its atoms, and which is 0.98 eV lower in r²SCAN+rVV10. So any barriers are those of a metastable adatom, and the barrier to that structure, which wasn't calculated, may be lower.", "In r²SCAN+rVV10 a path between sites leads down into a rearranged structure, on the corrected potential. It wasn't counted as a hop, so the atom may well sink or react before it hops, and no rates are given."]}, "run_times": ["r²SCAN+rVV10 relaxation of a bulk metal in the DFT code (1 atoms): 7 s on 8 vCPUs (AMD EPYC).", "r²SCAN+rVV10 relaxation of a clean slab (80 atoms): 227 s on 16 vCPUs (Intel Xeon 6975P-C).", "search for sites and paths on the learned potential PET-MAD-S v1.6.0 (81 atoms): 727 s on 8 vCPUs (Intel Xeon).", "r²SCAN+rVV10 single points that steer the search in the DFT code, 9 runs (81 atoms): 12 to 26 s each on one H100.", "search for sites and paths on the learned potential PET-OMat-S v1.0.0, corrected to the DFT points so far, 4 runs (81 atoms): 186 to 804 s each on 8 vCPUs (AMD EPYC).", "r²SCAN+rVV10 points that settle a minimum, and its search for lower states, in the DFT code, 4 runs (81 atoms): 31 to 59 s each on one H100.", "r²SCAN+rVV10 points that settle a saddle, and its search for lower states, in the DFT code, 5 runs (81 atoms): 30 to 46 s each on one H100.", "r²SCAN+rVV10 single point of a clean slab, with the search for lower states, in the DFT code (80 atoms): 194 s on 16 vCPUs (Intel Xeon).", "r²SCAN+rVV10 states of a free atom in the DFT code (1 atoms): 146 s on 8 vCPUs (AMD EPYC).", "r²SCAN+rVV10 single points for the adatom's vibrations in the DFT code, 4 runs (81 atoms): 24 to 55 s each on one H100.", "PBEsol relaxation of a bulk metal in the DFT code (1 atoms): 5 s on 8 vCPUs (AMD EPYC).", "PBEsol relaxation of a clean slab, 2 runs (80 atoms): 22 to 77 s each on 16 vCPUs (Intel Xeon).", "PBEsol single point of a clean slab, with the search for lower states, in the DFT code (80 atoms): 128 s on 16 vCPUs (Intel Xeon).", "PBEsol states of a free atom in the DFT code (1 atoms): 24 s on 8 vCPUs (AMD EPYC).", "PBEsol points that settle a minimum, and its search for lower states, in the DFT code, 3 runs (81 atoms): 22 to 46 s each on one H100.", "PBEsol points that settle a saddle, and its search for lower states, in the DFT code, 5 runs (81 atoms): 37 to 51 s each on one H100.", "RPBE relaxation of a bulk metal in the DFT code (1 atoms): 6 s on 8 vCPUs (AMD EPYC).", "RPBE relaxation of a clean slab, 2 runs (80 atoms): 27 to 114 s each on 16 vCPUs (Intel Xeon, Intel Xeon 6975P-C).", "RPBE single point of a clean slab, with the search for lower states, in the DFT code (80 atoms): 258 s on 16 vCPUs (AMD EPYC 9755).", "RPBE states of a free atom in the DFT code (1 atoms): 65 s on 8 vCPUs (AMD EPYC).", "RPBE points that settle a minimum, and its search for lower states, in the DFT code, 3 runs (81 atoms): 25 to 47 s each on one H100.", "RPBE points that settle a saddle, and its search for lower states, in the DFT code, 5 runs (81 atoms): 37 to 64 s each on one H100."]}